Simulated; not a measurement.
{"fragment": "CH2CC", "formula": "C3H2", "face": "IrSi(011)", "about": "Part of a network of reactions for the thermal atomic layer deposition of IrSi on itself. The slab was cut from the crystal at rev-vdW-DF2's lattice (a = 5.556, b = 3.295, c = 6.265 Å), and is 7.4 Å thick, with its lowest 50% of atoms held and Si outermost. In rev-vdW-DF2 it had the lowest surface energy, by only 1 to 3%, of 38 endings of 9 low-index faces that aren't polar, each in its smallest cell, at chemical potentials midway between those of the film's equilibria with its two neighbouring solids. In rev-vdW-DF2's tests of this slab with Cl, CO and an adatom, a finer k-mesh than the energies' moved an energy of adsorption by up to 0.03 eV (1.6%), and more held layers by 0.07 eV (4.1%), where the percentages are of those energies' mean size.", "method": "Plane-wave PAW DFT. rev-vdW-DF2 made the structures and vibrations, from starts that learned potentials proposed, and r²SCAN+rVV10, optB88-vdW and RPBE are single points on those structures. optB88-vdW is close kin to rev-vdW-DF2, so their agreement shows little, and RPBE has no dispersion, so it binds large fragments too weakly. A star marks what is adsorbed. Each fragment is alone in its cell on a clean face, where a film that grows is crowded and rough. Energies are electronic, with no zero-point energy unless they say so. The slab is Ir48Si48, with its lowest 48 atoms held, in a cell of 1.57 nm² by 25 Å, with a dipole correction. Its k-mesh is 2×2 shifted for structures and 2×2 shifted for energies, which are extrapolated from a Gaussian smearing of 0.2 eV. Each energy had a search for lower electronic states. rev-vdW-DF2's also tested for a magnet, and the other methods have spin only where it found one. Free molecules and solids were relaxed in rev-vdW-DF2 too, in cells and meshes of their own, and each method has one cutoff for them and the slab. Atoms count as bonded within 1.22 times the sum of their covalent radii plus 0.1 Å, and hollows of different stacking aren't told apart. Wavenumbers are with the slab held still, so by the reduced mass the stretch of a bond to one of its atoms is too low, by up to about half where that atom is much the lighter.", "search": "The learned potential PET-MAD relaxed 112 starts, which were made by docking it at random sites. It then tried 64 changes to the lowest. Another learned potential relaxed 144 more starts. DFT relaxed 5 of the proposed structures.", "known_errors": ["Against 9 binding energies of H, O and small molecules on Ru, Rh and Ir, derived from measurements, the mean absolute error was 0.33 eV (29% of the mean size) in rev-vdW-DF2, 0.49 (43%) in r²SCAN+rVV10, 0.33 (29%) in optB88-vdW and 0.29 (25%) in RPBE. In rev-vdW-DF2, all of them were too strong. RPBE's error is mostly that of NH₃ and two alkanes, which it binds too weakly or not at all. In rev-vdW-DF2, 7 differences between them of over 0.2 eV (0.61 on average) were 25% off, and 100% had the right sign. So rev-vdW-DF2 missed our pass mark (0.2 eV and 25%, with differences under 50% off and 85% right in sign). Trends between faces are barely tested. No measured case had a halogen, a precursor or a large ligand, or was on Mo or a compound.", "A random 75 early fragments were searched again, about three times as hard and from another seed. In rev-vdW-DF2 that found a state over 0.1 eV lower (3% of a mean formation energy) in 6 of them, by at most 0.8 eV. The larger ones among them had had about 50 to 65 starts on PET-MAD, where later ones have 112."], "first_starts_that_became_something_else_on_PET-MAD": {"cyclo[CCCH2]*": 1}, "formation_energy_eV": {"reaction": "3 CH4(g) → CH2CC* + 5 H2(g)", "rev-vdW-DF2": 4.46, "r²SCAN+rVV10": 4.77, "optB88-vdW": 4.52, "RPBE": 5.17, "range": "0.71 eV, 15% of their mean size (0.31 eV without RPBE)", "signs": "agree"}, "in_rev-vdW-DF2": {"bonded": "C to 2 Ir and 2 Si; C to 1 Si", "bonds_to_the_slab_Å": {"C1–Si(s)": [1.8, 2.36], "C1–Ir(s)": [2.1, 2.2], "C2–Si(s)": [1.9]}, "own_bonds_Å": {"C1–C2": 1.45, "C2–C3": 1.34, "C3–H4": 1.09, "C3–H5": 1.09}, "bader_charge_e": -1.57, "bader_charges_e": {"C1": -1.03, "C2": -0.61, "C3": -0.02, "H4": 0.04, "H5": 0.04}, "work_function_eV": {"clean": 4.95, "with_it": 4.8}, "d_band_centre_of_the_bonded_atoms_when_clean_eV": -2.11, "largest_move_of_a_slab_atom_Å": 0.31, "poses_and_their_eV_above_it_on_the_structures_mesh": [["C to 2 Ir and 2 Si; C to 1 Si", 0.0], ["C to 2 Ir; C to 1 Ir and 1 Si; C to 1 Si", 0.0], ["C to 2 Ir; C to 1 Ir and 1 Si; C to 1 Si", 0.07], ["C to 1 Si (×2)", 0.15], ["C to 2 Ir and 1 Si; C to 1 Ir and 1 Si; C to 1 Ir", 0.2]], "structure_Å": "C1 0.00 0.00 0.85; C2 0.89 0.73 1.74; C3 1.00 0.75 3.08; H4 0.33 0.15 3.70; H5 1.75 1.36 3.58; Ir(s) -0.60 0.98 -0.90; Ir(s) 1.41 -0.86 -0.60; Si(s) -0.98 -1.36 0.20; Si(s) 1.73 1.47 0.21"}, "run_times": ["a search for a fragment's poses with the learned potential PET-MAD (101 atoms): 338 s on 16 vCPUs (AMD EPYC).", "relaxations with a learned potential, and not DFT (101 atoms): 22 s on one shared H100.", "rev-vdW-DF2 relaxation of a slab, 6 runs (96 to 101 atoms): 55 to 228 s each on 16 vCPUs (AMD EPYC, Intel Xeon).", "rev-vdW-DF2 single point on a slab, with a search for lower electronic states, 4 runs (96 to 101 atoms): 29 to 538 s each on 16 vCPUs (AMD EPYC, Intel Xeon).", "r²SCAN+rVV10 single point on a slab, with a search for lower electronic states, 2 runs (96 to 101 atoms): 116 to 183 s each on 16 vCPUs (AMD EPYC).", "optB88-vdW single point on a slab, with a search for lower electronic states, 2 runs (96 to 101 atoms): 31 to 48 s each on 16 vCPUs (AMD EPYC).", "RPBE single point on a slab, with a search for lower electronic states, 2 runs (96 to 101 atoms): 21 to 31 s each on 16 vCPUs (AMD EPYC).", "rev-vdW-DF2 force constants of an adsorbate by finite differences in the DFT code (101 atoms): 673 s on 16 vCPUs (AMD EPYC)."]}